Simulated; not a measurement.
{"material": "amorphous SiO₂/largely crystalline HfO₂ with an oxide layer of 75% Mg and 25% Ca", "family": "dipole layers between amorphous silica and largely crystalline hafnia", "design": {"dopant": "Mg", "codopant": "Ca", "share": 25}, "added_cations_1e14_per_cm2": {"Ca": 1.81, "Mg": 5.44}, "method": "Learned potentials made this structure. NEP89 quenched the two films, and PET-MAD relaxed them, and then, with every mass set to 25 u, melted the middle of the stack at 5000 K, held it at 3200 K for 4.5 ps, cooled it to 1400 K in 9 ps and then to 100 K, and relaxed it. r²SCAN at 500 eV (PAW, Γ point, dipole correction) then relaxed it for up to 12 steps, towards 0.12 eV/Å. Atoms tagged 0 stayed where the potentials put them, and those tagged 2 moved as one body. The undoped stacks' and crystalline oxides' values were calculated beforehand in the DFT code, with the same PAW files. A threshold shift is the vacuum step of a blank, which is the same stack with a layer of HfO₂, less this stack's.", "check_against_measurements": "This method missed its check: for six elements, differences between mean shifts were 0.32 V off, where 0.25 was allowed and predicting no change gives 0.44. That supports a large change's direction, and not its size. The other quantities are unchecked. No measured shift was compared for Ca.", "limits": "There is no silicon channel, gate metal or fixed charge, and the layer was put at the interface by hand. The potentials have no explicit long-range electrostatics. PET-MAD's energies favour large dipoles more than r²SCAN's do, so it probably exaggerates differences between layers. The slab's free faces can set its gap. The melt's height is fixed by an assumed volume for each oxide, which the added thickness mostly repeats.", "note": "This is one small glass. Its step scatters from glass to glass by 0.6 to 1.2 V, depending on the layer, so only the mean of many is a prediction. A state's shares are as the DFT code divides it among the atoms, and another division would give other shares.", "zero_of_the_shifts": "The blank only adds HfO₂ to HfO₂, which should shift nothing, yet its vacuum step lies 0.26 ± 0.05 V from that of the stack with no layer, for an unknown cause. So the zero of these shifts is unsure by about that much, and those from the blank were mostly more negative than the measured ones.", "threshold_shift_of_all_cells_V": {"mean": -0.391, "standard_error": 0.074, "cells": 128, "mean_from_the_stack_with_no_layer": -0.126}, "r2SCAN": {"vacuum_step_hafnia_less_silica_eV": -0.297, "slab_gap_eV": 4.23, "highest_filled_state_shares": {"O": 0.95, "Si": 0.04, "Hf": 0.0, "Ca": 0.01, "Mg": 0.0}, "lowest_empty_state_shares": {"O": 0.53, "Si": 0.15, "Hf": 0.29, "Ca": 0.0, "Mg": 0.02}, "threshold_shift_V": -1.706, "largest_force_left_eV_per_angstrom": 0.11, "dopants": {"Ca": {"effective_coordination_number": 4.35, "oxygen_bond_angstrom": 2.345, "share_of_its_oxygens_on_Si": 0.5, "share_of_its_oxygens_on_Hf": 0.75}, "Mg": {"effective_coordination_number": 4.38, "oxygen_bond_angstrom": 2.023, "share_of_its_oxygens_on_Si": 0.46, "share_of_its_oxygens_on_Hf": 0.62}}, "Si_O_Si_bridges": 41, "oxygens_on_one_Si": 14, "O_O_bonds": 0}, "structure_from_the_learned_potentials": {"cell_angstrom": [10.5, 10.5, 29.0], "elements": "O O Si O Si Si Si O O O O Si O O O O O O O Si O Si O Si O Si Si O O Si O Si O O O O O Si O O Si O Si Si O O Si O O O O Si Si O O O Si O Si O O O O O O O O Si O Si Si O Hf O O Hf O Hf O O Hf O Hf O O O O O Hf Hf O O Hf O O O O Hf O O Hf O O O O O O O Hf Hf O O O O Hf O Hf O Hf Hf O O Hf Hf Hf O O Hf O O Hf O Hf O O O O Hf O Hf O O O O Ca Mg Ca Mg O O Mg O O Mg Mg O O O O Mg", "tags": "0111000110110110100101010110110110111100010001011111101100011000100111012211111112222121122112112121121111221221212222211222112122222111221121211111111111111111", "positions_angstrom": [[1.367, 3.552, 9.334], [0.487, 5.37, 10.957], [6.783, 5.077, 9.9], [4.7, 8.513, 13.719], [2.68, 0.043, 7.539], [1.785, 3.06, 7.838], [7.221, 2.867, 6.223], [1.99, 7.443, 15.749], [8.836, 9.865, 11.302], [1.906, 1.447, 7.771], [5.822, 10.148, 11.27], [3.399, 8.072, 12.72], [5.672, 4.278, 8.926], [9.038, 6.065, 15.396], [4.902, 5.417, 15.908], [3.459, 10.0, 8.885], [2.826, 4.071, 11.561], [0.466, 3.497, 6.913], [2.461, 7.602, 8.865], [1.198, 1.437, 12.572], [6.526, 1.433, 5.822], [10.211, 5.105, 14.789], [8.234, 2.994, 7.575], [7.352, 10.33, 10.804], [9.153, 5.465, 6.845], [7.117, 6.637, 12.335], [8.199, 2.71, 14.529], [6.089, 9.77, 7.056], [7.308, 1.475, 10.617], [6.23, 9.123, 13.697], [8.081, 5.749, 9.163], [10.409, 9.411, 11.143], [3.751, 2.148, 9.994], [5.876, 3.805, 6.436], [9.459, 3.718, 14.494], [0.146, 7.928, 11.778], [6.25, 6.2, 10.978], [1.292, 3.97, 10.884], [10.291, 7.312, 8.158], [7.688, 7.738, 7.633], [4.943, 3.433, 7.746], [7.723, 2.477, 13.004], [8.811, 6.591, 7.966], [9.366, 3.856, 6.693], [3.839, 0.305, 6.391], [3.6, 8.494, 11.074], [5.399, 0.698, 6.788], [6.061, 0.211, 13.96], [8.664, 6.27, 11.981], [6.699, 5.946, 13.73], [2.921, 1.592, 12.459], [10.266, 6.376, 12.03], [6.9, 2.636, 11.668], [5.242, 8.067, 8.846], [7.339, 3.946, 10.89], [0.647, 2.741, 11.72], [3.756, 8.474, 9.417], [8.5, 3.417, 5.303], [6.584, 8.789, 8.223], [5.253, 2.646, 12.072], [0.31, 5.794, 13.44], [1.533, 9.385, 7.242], [3.312, 3.668, 7.536], [7.314, 9.8, 9.272], [2.229, 8.93, 13.563], [0.505, 9.265, 9.635], [5.182, 1.82, 7.978], [1.378, 8.753, 14.989], [7.102, 8.786, 15.06], [3.691, 2.691, 11.452], [1.046, 8.33, 8.421], [0.797, 0.091, 11.763], [8.467, 9.641, 22.162], [4.969, 0.576, 23.69], [7.008, 8.256, 12.534], [4.88, 0.125, 18.469], [0.466, 9.646, 19.227], [5.058, 3.064, 16.355], [0.233, 1.617, 18.32], [8.965, 9.96, 16.872], [10.204, 3.318, 19.342], [10.215, 5.509, 21.881], [1.463, 4.39, 22.166], [3.217, 0.253, 21.878], [3.216, 5.5, 21.872], [10.239, 8.699, 14.76], [10.217, 0.258, 21.87], [5.348, 1.752, 19.527], [1.235, 6.144, 17.388], [6.717, 6.976, 23.263], [1.465, 0.575, 23.691], [0.728, 1.431, 14.048], [8.784, 8.026, 16.13], [1.462, 3.017, 23.64], [3.691, 3.578, 17.725], [1.453, 7.021, 19.564], [4.962, 3.018, 23.644], [6.877, 5.503, 15.687], [3.215, 2.974, 21.684], [8.479, 9.482, 20.039], [6.787, 3.236, 19.516], [8.464, 5.829, 23.697], [6.548, 9.526, 18.017], [1.577, 3.76, 20.037], [3.185, 6.364, 17.899], [3.013, 1.027, 18.815], [10.216, 8.232, 21.684], [6.716, 8.23, 21.68], [6.796, 8.106, 19.464], [10.217, 6.979, 23.269], [4.966, 5.827, 23.686], [5.214, 6.874, 19.316], [10.217, 2.982, 21.683], [8.48, 4.211, 20.106], [3.217, 6.974, 23.259], [3.216, 8.226, 21.675], [10.218, 1.725, 23.264], [6.718, 0.257, 21.873], [6.717, 1.723, 23.268], [3.363, 2.822, 19.552], [4.916, 4.217, 20.056], [8.468, 0.575, 23.69], [1.466, 9.64, 22.162], [3.217, 1.723, 23.268], [10.118, 7.825, 19.605], [6.41, 4.155, 17.74], [8.466, 8.27, 23.636], [3.419, 7.754, 19.465], [4.966, 8.268, 23.634], [8.468, 3.017, 23.638], [4.966, 4.386, 22.165], [6.717, 5.505, 21.874], [8.467, 4.392, 22.168], [4.066, 2.91, 14.709], [8.25, 1.918, 19.035], [8.363, 6.947, 19.585], [1.468, 8.269, 23.635], [4.968, 9.64, 22.162], [3.452, 9.081, 17.965], [9.269, 0.266, 18.65], [1.468, 5.828, 23.692], [0.001, 4.774, 18.132], [6.711, 2.978, 21.687], [10.236, 7.533, 17.517], [2.961, 4.9, 14.254], [7.041, 0.144, 15.943], [4.2, 7.665, 16.169], [4.781, 5.257, 18.258], [6.96, 3.454, 15.309], [1.044, 4.952, 15.685], [4.544, 1.351, 13.694], [5.435, 1.124, 16.699], [7.181, 7.001, 16.961], [10.238, 0.397, 15.316], [1.726, 10.449, 17.888], [4.932, 9.335, 20.099], [1.479, 10.049, 15.987], [3.227, 6.53, 12.901], [8.5, 1.337, 15.26], [4.947, 0.716, 9.876]]}, "structure_after_r2SCAN": {"cell_angstrom": [10.5, 10.5, 29.0], "elements": "O O Si O Si Si Si O O O O Si O O O O O O O Si O Si O Si O Si Si O O Si O Si O O O O O Si O O Si O Si Si O O Si O O O O Si Si O O O Si O Si O O O O O O O O Si O Si Si O Hf O O Hf O Hf O O Hf O Hf O O O O O Hf Hf O O Hf O O O O Hf O O Hf O O O O O O O Hf Hf O O O O Hf O Hf O Hf Hf O O Hf Hf Hf O O Hf O O Hf O Hf O O O O Hf O Hf O O O O Ca Mg Ca Mg O O Mg O O Mg Mg O O O O Mg", "tags": "0111000110110110100101010110110110111100010001011111101100011000100111012211111112222121122112112121121111221221212222211222112122222111221121211111111111111111", "positions_angstrom": [[1.367, 3.552, 9.334], [0.548, 5.433, 10.896], [6.79, 5.074, 9.898], [4.793, 8.456, 13.676], [2.68, 0.043, 7.539], [1.785, 3.06, 7.838], [7.221, 2.867, 6.223], [2.128, 7.455, 15.63], [8.874, 9.938, 11.288], [1.906, 1.447, 7.771], [5.878, 10.17, 11.318], [3.472, 8.088, 12.677], [5.672, 4.278, 8.926], [9.127, 6.066, 15.361], [5.004, 5.469, 15.805], [3.459, 10.0, 8.885], [2.872, 4.103, 11.52], [0.466, 3.497, 6.913], [2.461, 7.602, 8.865], [1.226, 1.48, 12.542], [6.526, 1.433, 5.822], [10.278, 5.093, 14.732], [8.234, 2.994, 7.575], [7.387, 10.362, 10.786], [9.153, 5.465, 6.845], [7.176, 6.642, 12.296], [8.252, 2.692, 14.453], [6.089, 9.77, 7.056], [7.284, 1.495, 10.53], [6.301, 9.134, 13.627], [8.081, 5.749, 9.163], [10.437, 9.452, 11.142], [3.773, 2.151, 9.988], [5.876, 3.805, 6.436], [9.505, 3.714, 14.436], [0.163, 7.974, 11.786], [6.26, 6.194, 10.972], [1.33, 4.018, 10.87], [10.291, 7.312, 8.158], [7.688, 7.738, 7.633], [4.943, 3.433, 7.746], [7.806, 2.399, 12.922], [8.811, 6.591, 7.966], [9.366, 3.856, 6.693], [3.839, 0.305, 6.391], [3.658, 8.555, 11.052], [5.399, 0.698, 6.788], [6.053, 0.204, 13.943], [8.711, 6.284, 11.889], [6.806, 5.956, 13.697], [2.941, 1.625, 12.443], [10.308, 6.408, 11.984], [6.926, 2.629, 11.629], [5.242, 8.067, 8.846], [7.37, 3.953, 10.88], [0.682, 2.806, 11.723], [3.756, 8.474, 9.417], [8.5, 3.417, 5.303], [6.584, 8.789, 8.223], [5.288, 2.652, 12.048], [0.343, 5.791, 13.376], [1.533, 9.385, 7.242], [3.312, 3.668, 7.536], [7.314, 9.8, 9.272], [2.33, 8.981, 13.49], [0.505, 9.265, 9.635], [5.182, 1.82, 7.978], [1.487, 8.776, 14.91], [7.25, 8.817, 14.944], [3.721, 2.714, 11.439], [1.046, 8.33, 8.421], [0.849, 0.142, 11.707], [8.628, 9.719, 22.026], [5.13, 0.654, 23.553], [7.071, 8.262, 12.457], [4.98, 0.212, 18.358], [0.628, 9.721, 19.135], [5.121, 3.118, 16.241], [0.393, 1.697, 18.206], [9.119, 9.969, 16.811], [10.362, 3.389, 19.227], [10.375, 5.587, 21.744], [1.623, 4.468, 22.03], [3.378, 0.331, 21.741], [3.376, 5.578, 21.735], [10.35, 8.705, 14.68], [10.378, 0.336, 21.733], [5.488, 1.837, 19.394], [1.377, 6.195, 17.291], [6.877, 7.054, 23.126], [1.625, 0.653, 23.554], [0.73, 1.445, 14.006], [8.9, 8.047, 16.048], [1.623, 3.095, 23.504], [3.797, 3.681, 17.622], [1.596, 7.081, 19.444], [5.122, 3.096, 23.508], [6.988, 5.505, 15.676], [3.375, 3.052, 21.548], [8.614, 9.559, 19.891], [6.943, 3.312, 19.385], [8.624, 5.907, 23.56], [6.628, 9.594, 17.815], [1.731, 3.857, 19.905], [3.33, 6.443, 17.792], [3.139, 1.115, 18.705], [10.376, 8.31, 21.547], [6.876, 8.308, 21.543], [6.938, 8.194, 19.308], [10.377, 7.057, 23.132], [5.126, 5.905, 23.549], [5.358, 6.958, 19.196], [10.378, 3.06, 21.546], [8.629, 4.277, 19.967], [3.377, 7.052, 23.123], [3.376, 8.304, 21.539], [10.378, 1.803, 23.128], [6.878, 0.335, 21.736], [6.877, 1.801, 23.131], [3.51, 2.905, 19.437], [5.076, 4.3, 19.919], [8.628, 0.653, 23.554], [1.626, 9.718, 22.025], [3.377, 1.801, 23.132], [10.268, 7.896, 19.481], [6.544, 4.225, 17.581], [8.626, 8.348, 23.499], [3.557, 7.828, 19.353], [5.126, 8.346, 23.497], [8.628, 3.095, 23.502], [5.126, 4.464, 22.029], [6.877, 5.583, 21.738], [8.627, 4.47, 22.031], [4.087, 2.973, 14.629], [8.37, 1.975, 18.885], [8.5, 7.039, 19.435], [1.629, 8.347, 23.498], [5.128, 9.718, 22.025], [3.561, 9.157, 17.86], [9.438, 0.352, 18.543], [1.629, 5.906, 23.555], [0.116, 4.846, 18.021], [6.872, 3.056, 21.55], [10.387, 7.574, 17.399], [3.049, 5.001, 14.221], [7.093, 0.13, 15.921], [4.364, 7.727, 16.112], [4.916, 5.33, 18.16], [6.997, 3.457, 15.172], [1.126, 4.965, 15.608], [4.534, 1.346, 13.708], [5.465, 1.18, 16.568], [7.262, 7.064, 16.881], [10.296, 0.387, 15.268], [1.868, 10.521, 17.778], [5.088, 9.415, 19.962], [1.587, 10.073, 15.894], [3.253, 6.549, 12.764], [8.542, 1.332, 15.216], [4.95, 0.7, 9.934]]}, "run_times": ["melt and quench of 2 cells with the learned potential PET-MAD, 64 runs (160 atoms): 2,763 to 6,867 s each on 4 vCPUs (AMD EPYC).", "r²SCAN relaxation, 128 runs (160 atoms): 96 to 1,149 s each on 16 vCPUs (AMD EPYC, Intel Xeon).", "HSE06 single point, 4 runs (160 atoms): 396 to 776 s each on 16 vCPUs (AMD EPYC, Intel Xeon)."]}